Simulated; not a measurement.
{"material": "amorphous SiO₂/largely crystalline HfO₂ with an oxide layer of Al", "family": "dipole layers between amorphous silica and largely crystalline hafnia", "design": {"dopant": "Al", "codopant": null, "share": 50}, "added_cations_1e14_per_cm2": {"Al": 7.26}, "method": "Learned potentials made this structure. NEP89 quenched the two films, and PET-MAD relaxed them, and then, with every mass set to 25 u, melted the middle of the stack at 5000 K, held it at 3200 K for 4.5 ps, cooled it to 1400 K in 9 ps and then to 100 K, and relaxed it. r²SCAN at 500 eV (PAW, Γ point, dipole correction) then relaxed it for up to 12 steps, towards 0.12 eV/Å. Atoms tagged 0 stayed where the potentials put them, and those tagged 2 moved as one body. The undoped stacks' and crystalline oxides' values were calculated beforehand in the DFT code, with the same PAW files. A threshold shift is the vacuum step of a blank, which is the same stack with a layer of HfO₂, less this stack's.", "check_against_measurements": "This method missed its check: for six elements, differences between mean shifts were 0.32 V off, where 0.25 was allowed and predicting no change gives 0.44. That supports a large change's direction, and not its size. The other quantities are unchecked. Measured with Al alone, in other stacks: +40 mV for each 10¹⁴/cm² (Suarez-Segovia et al., IEEE Electron Device Letters), and +0.12 V for 0.56 nm of its oxide (Zheng et al., IEEE Transactions on Electron Devices, 2022).", "limits": "There is no silicon channel, gate metal or fixed charge, and the layer was put at the interface by hand. The potentials have no explicit long-range electrostatics. PET-MAD's energies favour large dipoles more than r²SCAN's do, so it probably exaggerates differences between layers. The slab's free faces can set its gap. The melt's height is fixed by an assumed volume for each oxide, which the added thickness mostly repeats.", "note": "This is one small glass. Its step scatters from glass to glass by 0.6 to 1.2 V, depending on the layer, so only the mean of many is a prediction. A state's shares are as the DFT code divides it among the atoms, and another division would give other shares.", "zero_of_the_shifts": "The blank only adds HfO₂ to HfO₂, which should shift nothing, yet its vacuum step lies 0.26 ± 0.05 V from that of the stack with no layer, for an unknown cause. So the zero of these shifts is unsure by about that much, and those from the blank were mostly more negative than the measured ones.", "threshold_shift_of_all_cells_V": {"mean": 0.183, "standard_error": 0.08, "cells": 128, "mean_from_the_stack_with_no_layer": 0.448}, "r2SCAN": {"vacuum_step_hafnia_less_silica_eV": -1.393, "slab_gap_eV": 4.336, "highest_filled_state_shares": {"O": 0.94, "Si": 0.0, "Hf": 0.04, "Al": 0.02}, "lowest_empty_state_shares": {"O": 0.39, "Si": 0.0, "Hf": 0.59, "Al": 0.02}, "threshold_shift_V": 0.366, "largest_force_left_eV_per_angstrom": 0.1, "dopants": {"Al": {"effective_coordination_number": 4.28, "oxygen_bond_angstrom": 1.802, "share_of_its_oxygens_on_Si": 0.37, "share_of_its_oxygens_on_Hf": 0.7}}, "Si_O_Si_bridges": 38, "oxygens_on_one_Si": 21, "O_O_bonds": 0}, "structure_from_the_learned_potentials": {"cell_angstrom": [10.5, 10.5, 29.0], "elements": "O Si O Si O O O O O O Si O Si O O O O Si O Si O O O Si O O Si O O O O Si Si Si O O Si O Si O O O O O O O Si Si Si O Si O Si Si O Si O O O O Si O Si Si O O O O O O Si O O Hf O O O O O O O Hf O O Hf O O Hf Hf Hf Hf O O O O O Hf O O O O O Hf O Hf Hf Hf O Hf O Hf Hf O O O Hf O Hf Hf O O O O Hf O O O O O O Hf O O Hf O O Hf O O Hf Hf O O O Al O O O Al O O Al O O O Al Al Al Al Al O O O O", "tags": "10001100010110110101101110011001111100011100111000100111100001000000010011211212221112221112221121211221212112211211211221221222211222112112221111111111111111111111", "positions_angstrom": [[0.809, 0.525, 10.547], [8.499, 0.38, 6.716], [6.005, 5.307, 8.309], [9.253, 5.872, 7.251], [5.552, 2.583, 11.953], [7.033, 3.522, 10.045], [2.183, 1.842, 8.497], [8.112, 10.235, 8.159], [0.698, 2.908, 6.577], [7.02, 8.769, 9.561], [9.8, 2.844, 7.424], [8.297, 6.969, 11.086], [10.482, 9.649, 10.935], [5.594, 0.103, 7.69], [3.878, 1.59, 14.199], [8.193, 2.215, 11.955], [1.512, 9.627, 8.166], [3.798, 6.151, 13.285], [10.091, 1.973, 8.76], [8.439, 7.872, 9.704], [4.411, 3.997, 10.093], [7.318, 10.379, 5.704], [6.575, 0.911, 10.115], [0.867, 7.804, 16.517], [8.319, 7.991, 13.503], [7.854, 5.862, 6.419], [1.434, 7.113, 6.402], [9.83, 8.745, 9.805], [2.847, 8.445, 10.111], [1.994, 0.681, 6.137], [9.397, 4.352, 7.79], [8.463, 6.548, 12.658], [3.383, 1.042, 15.795], [0.977, 1.872, 9.595], [8.756, 9.736, 15.226], [3.538, 9.626, 12.417], [5.011, 2.874, 6.501], [5.503, 6.865, 6.201], [4.252, 7.87, 6.209], [4.596, 7.252, 14.142], [3.026, 5.097, 14.256], [3.031, 3.191, 12.332], [9.069, 6.907, 8.515], [4.816, 9.271, 5.493], [7.303, 5.501, 13.205], [2.795, 7.014, 12.319], [4.395, 3.746, 11.718], [2.5, 8.381, 8.557], [2.096, 2.129, 6.893], [8.59, 2.023, 6.694], [2.606, 8.508, 11.736], [5.71, 4.23, 5.92], [5.738, 3.947, 9.185], [7.16, 5.118, 14.787], [6.186, 5.647, 17.871], [6.859, 2.249, 11.05], [0.799, 2.946, 10.759], [1.685, 7.072, 8.022], [0.053, 6.23, 6.283], [9.991, 10.393, 6.41], [1.025, 9.971, 6.636], [4.738, 5.205, 12.339], [6.66, 10.376, 8.872], [6.28, 5.552, 6.708], [3.852, 8.416, 7.676], [5.303, 1.534, 5.619], [3.381, 3.003, 6.467], [5.571, 2.79, 8.046], [1.128, 8.597, 5.807], [1.001, 8.865, 11.905], [5.718, 0.02, 6.067], [2.946, 6.941, 5.716], [1.694, 2.887, 18.485], [4.716, 9.393, 18.281], [6.379, 9.345, 21.687], [4.616, 2.669, 18.958], [1.196, 5.46, 19.862], [6.376, 4.098, 21.688], [9.79, 4.793, 17.952], [8.129, 3.772, 23.499], [8.128, 9.023, 23.5], [4.626, 5.212, 21.982], [3.617, 2.745, 16.225], [0.967, 0.569, 19.737], [9.807, 6.386, 19.363], [9.877, 9.346, 21.684], [1.135, 1.33, 23.447], [8.127, 10.461, 21.974], [2.456, 3.225, 14.239], [1.321, 4.569, 17.554], [4.945, 3.985, 17.222], [9.88, 1.371, 21.493], [4.629, 1.33, 23.446], [2.875, 4.099, 21.689], [0.422, 3.283, 13.482], [4.918, 8.017, 16.756], [4.629, 10.46, 21.975], [3.27, 5.195, 17.731], [1.126, 3.77, 23.507], [9.183, 8.136, 19.122], [4.618, 0.243, 19.864], [6.378, 6.622, 21.497], [2.877, 7.876, 23.078], [8.002, 5.586, 19.88], [2.877, 2.623, 23.074], [10.142, 2.018, 12.148], [9.878, 2.625, 23.075], [10.104, 7.15, 15.724], [10.434, 0.395, 15.702], [1.123, 9.023, 23.501], [1.128, 5.21, 21.981], [8.587, 3.319, 17.339], [0.932, 4.31, 15.655], [2.88, 1.376, 21.486], [8.29, 10.494, 19.828], [2.943, 6.481, 19.35], [4.623, 3.77, 23.502], [8.169, 10.059, 13.347], [2.834, 1.495, 19.237], [9.881, 4.095, 21.688], [8.12, 1.333, 23.444], [2.234, 7.769, 15.696], [1.134, 6.582, 23.45], [1.126, 10.462, 21.973], [3.456, 0.464, 17.45], [2.882, 6.626, 21.494], [2.876, 9.35, 21.692], [9.877, 6.622, 21.497], [8.129, 6.582, 23.452], [6.501, 10.491, 18.079], [6.42, 1.587, 19.244], [6.376, 1.372, 21.488], [4.629, 9.019, 23.5], [6.378, 7.874, 23.079], [9.186, 10.314, 11.632], [8.562, 4.28, 15.253], [9.878, 7.878, 23.076], [1.06, 6.828, 17.873], [4.686, 5.654, 19.942], [6.376, 2.624, 23.072], [8.13, 5.212, 21.979], [4.628, 6.579, 23.456], [4.016, 9.997, 15.199], [0.505, 9.365, 16.825], [8.563, 7.95, 15.48], [9.947, 0.808, 13.765], [1.77, 1.216, 15.425], [7.289, 6.583, 15.512], [6.434, 7.152, 16.992], [7.745, 8.33, 17.035], [3.267, 8.346, 19.067], [7.774, 9.112, 18.652], [6.655, 2.847, 17.564], [9.816, 5.823, 13.144], [9.61, 1.802, 16.753], [10.177, 4.67, 14.412], [9.738, 1.122, 19.717], [4.538, 0.073, 13.498], [3.853, 8.209, 15.372], [6.343, 6.308, 19.617], [6.279, 10.466, 13.303], [6.273, 8.047, 19.048], [5.879, 4.389, 15.414], [8.559, 2.375, 19.176]]}, "structure_after_r2SCAN": {"cell_angstrom": [10.5, 10.5, 29.0], "elements": "O Si O Si O O O O O O Si O Si O O O O Si O Si O O O Si O O Si O O O O Si Si Si O O Si O Si O O O O O O O Si Si Si O Si O Si Si O Si O O O O Si O Si Si O O O O O O Si O O Hf O O O O O O O Hf O O Hf O O Hf Hf Hf Hf O O O O O Hf O O O O O Hf O Hf Hf Hf O Hf O Hf Hf O O O Hf O Hf Hf O O O O Hf O O O O O O Hf O O Hf O O Hf O O Hf Hf O O O Al O O O Al O O Al O O O Al Al Al Al Al O O O O", "tags": "10001100010110110101101110011001111100011100111000100111100001000000010011211212221112221112221121211221212112211211211221221222211222112112221111111111111111111111", "positions_angstrom": [[0.833, 0.532, 10.537], [8.499, 0.38, 6.716], [6.005, 5.307, 8.309], [9.253, 5.872, 7.251], [5.527, 2.6, 11.946], [7.032, 3.518, 10.045], [2.183, 1.842, 8.497], [8.112, 10.235, 8.159], [0.698, 2.908, 6.577], [7.005, 8.776, 9.55], [9.8, 2.844, 7.424], [8.301, 7.022, 11.09], [10.5, 9.67, 10.944], [5.594, 0.103, 7.69], [3.872, 1.681, 14.185], [8.165, 2.202, 11.958], [1.512, 9.627, 8.166], [3.816, 6.2, 13.289], [10.091, 1.973, 8.76], [8.436, 7.892, 9.692], [4.417, 4.032, 10.096], [7.318, 10.379, 5.704], [6.562, 0.908, 10.12], [0.871, 7.924, 16.48], [8.309, 8.098, 13.508], [7.854, 5.862, 6.419], [1.434, 7.113, 6.402], [9.806, 8.792, 9.818], [2.863, 8.471, 10.104], [1.994, 0.681, 6.137], [9.397, 4.352, 7.79], [8.454, 6.651, 12.669], [3.354, 1.153, 15.768], [0.98, 1.88, 9.592], [8.759, 9.839, 15.252], [3.548, 9.696, 12.396], [5.011, 2.874, 6.501], [5.503, 6.865, 6.201], [4.252, 7.87, 6.209], [4.616, 7.294, 14.157], [2.992, 5.179, 14.248], [3.004, 3.259, 12.319], [9.069, 6.907, 8.515], [4.816, 9.271, 5.493], [7.288, 5.605, 13.202], [2.842, 7.067, 12.306], [4.386, 3.782, 11.717], [2.5, 8.381, 8.557], [2.096, 2.129, 6.893], [8.59, 2.023, 6.694], [2.634, 8.555, 11.725], [5.71, 4.23, 5.92], [5.738, 3.947, 9.185], [7.143, 5.214, 14.778], [6.146, 5.789, 17.857], [6.833, 2.249, 11.048], [0.791, 2.961, 10.75], [1.685, 7.072, 8.022], [0.053, 6.23, 6.283], [9.991, 10.393, 6.41], [1.025, 9.971, 6.636], [4.75, 5.225, 12.366], [6.66, 10.376, 8.872], [6.28, 5.552, 6.708], [3.852, 8.416, 7.676], [5.303, 1.534, 5.619], [3.381, 3.003, 6.467], [5.571, 2.79, 8.046], [1.128, 8.597, 5.807], [1.026, 8.886, 11.903], [5.718, 0.02, 6.067], [2.946, 6.941, 5.716], [1.692, 3.058, 18.468], [4.702, 9.539, 18.248], [6.339, 9.551, 21.655], [4.58, 2.835, 18.93], [1.155, 5.634, 19.837], [6.337, 4.304, 21.656], [9.764, 4.934, 17.938], [8.09, 3.978, 23.467], [8.089, 9.229, 23.468], [4.587, 5.418, 21.95], [3.584, 2.871, 16.194], [0.922, 0.758, 19.708], [9.773, 6.56, 19.329], [9.838, 9.552, 21.652], [1.096, 1.536, 23.415], [8.088, 10.667, 21.942], [2.424, 3.313, 14.221], [1.293, 4.72, 17.523], [4.901, 4.12, 17.2], [9.841, 1.577, 21.46], [4.59, 1.536, 23.414], [2.836, 4.305, 21.657], [0.388, 3.371, 13.436], [4.903, 8.148, 16.73], [4.59, 10.666, 21.942], [3.237, 5.348, 17.698], [1.086, 3.976, 23.475], [9.187, 8.32, 19.068], [4.595, 0.41, 19.823], [6.338, 6.828, 21.465], [2.838, 8.082, 23.046], [7.964, 5.78, 19.843], [2.838, 2.829, 23.042], [10.126, 2.061, 12.134], [9.839, 2.831, 23.043], [10.092, 7.283, 15.722], [10.408, 0.529, 15.742], [1.084, 9.229, 23.469], [1.088, 5.416, 21.949], [8.559, 3.447, 17.355], [0.881, 4.379, 15.638], [2.841, 1.582, 21.454], [8.257, 10.677, 19.785], [2.901, 6.646, 19.316], [4.584, 3.976, 23.47], [8.161, 10.176, 13.387], [2.805, 1.649, 19.208], [9.842, 4.301, 21.656], [8.081, 1.539, 23.412], [2.229, 7.817, 15.65], [1.094, 6.788, 23.418], [1.087, 10.668, 21.941], [3.446, 0.607, 17.415], [2.843, 6.832, 21.462], [2.837, 9.556, 21.66], [9.838, 6.828, 21.465], [8.09, 6.788, 23.42], [6.486, 10.643, 18.04], [6.385, 1.738, 19.209], [6.337, 1.578, 21.456], [4.59, 9.225, 23.468], [6.339, 8.079, 23.047], [9.249, 10.352, 11.699], [8.528, 4.345, 15.24], [9.839, 8.084, 23.044], [1.051, 6.97, 17.847], [4.648, 5.838, 19.911], [6.336, 2.83, 23.04], [8.09, 5.418, 21.947], [4.589, 6.785, 23.424], [3.947, 10.08, 15.172], [0.569, 9.494, 16.787], [8.548, 8.054, 15.478], [9.886, 0.963, 13.825], [1.737, 1.338, 15.403], [7.302, 6.668, 15.515], [6.408, 7.271, 16.956], [7.707, 8.451, 17.012], [3.246, 8.508, 19.033], [7.752, 9.266, 18.615], [6.626, 2.979, 17.529], [9.799, 5.92, 13.166], [9.604, 1.883, 16.893], [10.141, 4.72, 14.386], [9.698, 1.317, 19.68], [4.52, 0.156, 13.496], [3.84, 8.288, 15.342], [6.302, 6.484, 19.593], [6.264, 10.544, 13.343], [6.25, 8.215, 19.033], [5.84, 4.515, 15.386], [8.494, 2.586, 19.213]]}, "run_times": ["melt and quench of 2 cells with the learned potential PET-MAD, 64 runs (164 atoms): 2,243 to 5,578 s each on 4 vCPUs (AMD EPYC, Intel Xeon).", "r²SCAN relaxation, 128 runs (164 atoms): 92 to 671 s each on 16 vCPUs (AMD EPYC, Intel Xeon).", "HSE06 single point, 4 runs (164 atoms): 344 to 856 s each on 16 vCPUs (AMD EPYC, Intel Xeon)."]}